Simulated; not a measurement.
{"material": "Mo6SbS8", "space_group": "R-3 (148)", "method": "Plane-wave PAW DFT in our DFT code, on a perfect, fully ordered crystal, which may really be disordered, or stable only at another pressure or temperature. The main method, r²SCAN, relaxed it at 0 K within its space group, and searched its primitive cell for a lower electronic or magnetic state. Its Fermi surface is in r²SCAN, PBEsol, LAK (the meta-GGA of Lebeda, Aschebrock and Kümmel), HSE06 and r²SCAN with spin–orbit coupling, all from that structure and any moments, with no further search. Spin–orbit coupling is left out unless it's named. The interpolated bands were cut into sheets at a row of energies, for a thermal mean at 295 K, and Chambers's formula was summed over the electrons' semiclassical orbits on them, without magnetic breakdown. Except in any section on phonons, the scattering isn't calculated. Every state is assumed to have either the same mean free path λ or the same relaxation time, whose size then cancels from the weak-field Hall coefficient.", "definitions": "The Hall tensor R is that of E = (R B) × J, and is negative for electrons. Its mean is a third of its trace. The Hall density is 1/|eR|, from that mean, and counts the carriers only for a single round pocket. ρλ is the resistivity times an equal path, and its mean is that of the mean conductivity. The Hall mobility is the size of the mean R over the mean resistivity, so in an anisotropic metal it mixes directions. It's left out where the anisotropy is extreme, or puts it above the mobility for every choice of axes. The ballistic conductance is per area of the named plane. x lies along a, y in the plane of a and b, and z at right angles to both.", "tests": "Our tests, as shares of a Hall tensor's largest component (or of 0.5e-10 m³/C, if that is more), for assumed scattering: in the main method, finer meshes and sheets moved about 4,000 metals' tensors at 0 K by a median 0.3%, about one in 100 by over 10%, and the worst by 56%. Our own sum over the triangles stands in for the orbits where the usual sheets failed, where ρλ differs over tenfold between directions, or where the tensors at 0 and 295 K lie very far apart. In PBEsol, VASP with BoltzTraP2 repeated 131 cells of up to 8 atoms within a median 2.5% for equal paths and 5% for equal times, though a tenth were over about 20% off, and the worst 73%. The finer settings moved the mean transverse magnetoresistance at 100 T nm by a median 0.3% of itself and up to 20%, where it's over 0.001%. HSE06's k-mesh is twice as coarse as the others', and neither it nor the phonons' meshes were tested.", "lab_check": "Our Hall coefficients missed their lab check, which was fixed beforehand for equal paths. In 15 nonmagnetic compounds at room temperature, two of them silicides and none an aluminide, the main method's differed from the measured ones by a median 59%, with one sign wrong, and 5 of 14 elements' signs were wrong too. For equal times the compounds' differed by 57%, with no sign wrong. With the phonons' own scattering they differed by 39%, with no sign wrong, in the 14 that gave a value. Most of the measurements are of films or were read off figures, and three doubtful ones were left out. Other studies of three of our worst misses, which we looked for only afterwards, differ from those used by up to tenfold and lie nearer to ours, so these figures may overstate our errors up to twofold.", "series": ["Crystals in R-3 with 6 Mo, 2+6 S and 1 X in the primitive cell: Hall coefficients"], "doubts": ["Some of these results are doubtful; see the notes after them."], "with_the_phonons'_scattering": "Its phonons weren't calculated, so its stability is unchecked too.", "Hall_coefficient_at_295_K_for_assumed_scattering_1e-10_m3_C": {"r²SCAN": {"equal_mean_free_paths": {"field along a": 7.06, "field along c": 9.71, "mean": 7.94}, "equal_relaxation_times": {"field along a": 0.902, "field along c": -1.17, "mean": 0.213}}, "PBEsol": {"equal_mean_free_paths": {"field along a": 5.66, "field along c": 10.3, "mean": 7.2}, "equal_relaxation_times": {"field along a": -1.18, "field along c": -0.96, "mean": -1.1}}, "LAK": {"equal_mean_free_paths": {"field along a": 8.71, "field along c": 7.66, "mean": 8.36}, "equal_relaxation_times": {"field along a": 3.3, "field along c": -3.04, "mean": 1.19}}, "HSE06": {"equal_mean_free_paths": {"field along a": 6.08, "field along c": 5.28, "mean": 5.81}, "equal_relaxation_times": {"field along a": 1.97, "field along c": -5.43, "mean": -0.493}}, "r²SCAN with spin–orbit coupling": {"equal_mean_free_paths": {"field along a": 4.09, "field along c": 8.26, "mean": 5.48}, "equal_relaxation_times": {"field along a": -1.31, "field along c": -2.65, "mean": -1.75}}}, "its_mean_for_equal_paths": {"sign": "All 5 methods with a value have it positive, though they share that assumption.", "range_across_methods_1e-10_m3_C": 2.88, "as_percent_of_their_mean_size": 41.0, "equal_times_give_the_opposite_sign_in": ["PBEsol", "HSE06", "r²SCAN with spin–orbit coupling"]}, "from_that_mean": {"r²SCAN": {"sign": "as of holes", "Hall_density_1e22_per_cm3": 0.786, "Hall_density_per_atom": 0.145, "Hall_mobility_for_each_nm_of_path_cm2_V_s": 1.82}, "LAK": {"sign": "as of holes", "Hall_density_1e22_per_cm3": 0.747, "Hall_density_per_atom": 0.138, "Hall_mobility_for_each_nm_of_path_cm2_V_s": 1.9}}, "by_band_in_r²SCAN_for_equal_paths": {"about": "The bands near the Fermi level, upwards in energy, but for those with next to no part. Two that a screw axis sticks together on a face of the zone count as one.", "bands": [{"percent_of_the_conductivity": 0.0, "part_of_the_mean_Hall_coefficient_1e-10_m3_C": 0.033}, {"percent_of_the_conductivity": 10.4, "part_of_the_mean_Hall_coefficient_1e-10_m3_C": 7.79}, {"percent_of_the_conductivity": 89.6, "part_of_the_mean_Hall_coefficient_1e-10_m3_C": 0.117}]}, "magnetoresistance": {"about": "The rise of the resistivity in a field, in % and to no finer than 0.001, for equal paths. It depends only on the field times the path. A mean is over fields and currents along x, y and z. These values have no lab check.", "transverse_mean": {"r²SCAN": {"100 T nm": 1.8, "1000 T nm": 44.0}, "PBEsol": {"100 T nm": 1.8, "1000 T nm": 45.0}, "LAK": {"100 T nm": 1.7, "1000 T nm": 43.0}, "HSE06": {"100 T nm": 1.7, "1000 T nm": 40.0}, "r²SCAN with spin–orbit coupling": {"100 T nm": 1.5, "1000 T nm": 42.0}}, "longitudinal_mean": {"r²SCAN": {"100 T nm": 0.97, "1000 T nm": 24.0}, "PBEsol": {"100 T nm": 1.0, "1000 T nm": 24.0}, "LAK": {"100 T nm": 0.92, "1000 T nm": 23.0}, "HSE06": {"100 T nm": 0.87, "1000 T nm": 21.0}, "r²SCAN with spin–orbit coupling": {"100 T nm": 0.86, "1000 T nm": 22.0}}, "in_r²SCAN_at_100_T_nm": {"field along x": {"current along x": 1.3, "current along y": 2.7, "current along z": 1.1}, "field along y": {"current along x": 2.7, "current along y": 1.3, "current along z": 1.1}, "field along z": {"current along x": 1.5, "current along y": 1.5, "current along z": 0.3}}}, "Fermi_surface": {"r²SCAN": {"rho_lambda_1e-16_ohm_m2": {"along a": 67.7, "along c": 25.6, "mean": 43.7}, "mean_speed_1e5_m_s": 1.99, "ballistic_conductance_1e15_S_m2": {"(0001)": 0.24, "(10-10)": 0.13, "(11-20)": 0.129, "(10-11)": 0.174}}, "PBEsol": {"rho_lambda_1e-16_ohm_m2": {"along a": 65.8, "along c": 26.1, "mean": 43.6}, "mean_speed_1e5_m_s": 2.01, "ballistic_conductance_1e15_S_m2": {"(0001)": 0.238, "(10-10)": 0.133, "(11-20)": 0.131, "(10-11)": 0.173}}, "LAK": {"rho_lambda_1e-16_ohm_m2": {"along a": 70.0, "along c": 25.2, "mean": 44.0}, "mean_speed_1e5_m_s": 1.9, "ballistic_conductance_1e15_S_m2": {"(0001)": 0.242, "(10-10)": 0.127, "(11-20)": 0.125, "(10-11)": 0.174}}, "HSE06": {"rho_lambda_1e-16_ohm_m2": {"along a": 71.5, "along c": 26.0, "mean": 45.2}, "mean_speed_1e5_m_s": 2.33, "ballistic_conductance_1e15_S_m2": {"(0001)": 0.235, "(10-10)": 0.124, "(11-20)": 0.122, "(10-11)": 0.169}}, "r²SCAN with spin–orbit coupling": {"rho_lambda_1e-16_ohm_m2": {"along a": 69.1, "along c": 26.8, "mean": 45.2}, "mean_speed_1e5_m_s": 1.95, "ballistic_conductance_1e15_S_m2": {"(0001)": 0.23, "(10-10)": 0.126, "(11-20)": 0.124, "(10-11)": 0.169}}}, "at_0_K": {"Hall_coefficient_1e-10_m3_C": {"r²SCAN": {"equal_mean_free_paths": {"field along a": 2.32, "field along c": 11.0, "mean": 5.21}, "equal_relaxation_times": {"field along a": -1.2, "field along c": -2.31, "mean": -1.57}}, "PBEsol": {"equal_mean_free_paths": {"field along a": 0.021, "field along c": 8.6, "mean": 2.88}, "equal_relaxation_times": {"field along a": -4.01, "field along c": -2.43, "mean": -3.48}}, "LAK": {"equal_mean_free_paths": {"field along a": 5.99, "field along c": 10.5, "mean": 7.48}, "equal_relaxation_times": {"field along a": 2.35, "field along c": -3.92, "mean": 0.263}}, "HSE06": {"equal_mean_free_paths": {"field along a": 3.92, "field along c": 9.77, "mean": 5.87}, "equal_relaxation_times": {"field along a": 1.66, "field along c": -4.58, "mean": -0.419}}, "r²SCAN with spin–orbit coupling": {"equal_mean_free_paths": {"field along a": -1.35, "field along c": 12.1, "mean": 3.13}, "equal_relaxation_times": {"field along a": -4.12, "field along c": -3.32, "mean": -3.86}}}, "largest_change_of_a_component_with_finer_meshes_and_sheets_in_r²SCAN": {"equal_mean_free_paths": {"1e-10_m3_C": 0.065, "percent_of_the_largest_component": 0.6}, "equal_relaxation_times": {"1e-10_m3_C": 0.02, "percent_of_the_largest_component": 0.8}}}, "copper_calculated_likewise": {"Hall_coefficient_at_295_K_1e-10_m3_C": {"with_the_phonons'_scattering": {"r²SCAN": -0.399, "PBEsol": -0.389, "RPBE": -0.477}, "equal_mean_free_paths": {"r²SCAN": -0.357, "PBEsol": -0.358, "LAK": -0.35, "HSE06": -0.375}, "equal_relaxation_times": {"r²SCAN": -0.452, "PBEsol": -0.453, "LAK": -0.444, "HSE06": -0.472}}, "transverse_magnetoresistance_at_100_T_nm_percent": {"r²SCAN": 0.027, "PBEsol": 0.027, "LAK": 0.027, "HSE06": 0.028}}, "structure_in_r²SCAN": {"conventional_cell": {"lengths_A": [9.2519, 9.2519, 11.2235], "angles_deg": [90.0, 90.0, 120.0]}, "primitive_vectors_A": [[4.626, 2.6708, 3.7412], [-4.626, 2.6708, 3.7412], [0.0, -5.3416, 3.7412]], "fractional_sites": [["Mo", 0.4168, 0.5591, 0.2273], ["Mo", 0.2273, 0.4168, 0.5591], ["Mo", 0.5591, 0.2273, 0.4168], ["Mo", 0.5832, 0.4409, 0.7727], ["Mo", 0.7727, 0.5832, 0.4409], ["Mo", 0.4409, 0.7727, 0.5832], ["Sb", 0.0, 0.0, 0.0], ["S", 0.2374, 0.2374, 0.2374], ["S", 0.7626, 0.7626, 0.7626], ["S", 0.2584, 0.6276, 0.8725], ["S", 0.8725, 0.2584, 0.6276], ["S", 0.6276, 0.8725, 0.2584], ["S", 0.7416, 0.3724, 0.1275], ["S", 0.1275, 0.7416, 0.3724], ["S", 0.3724, 0.1275, 0.7416]]}, "notes_on_the_results": {"doubts": ["In HSE06 the program warned of a possible lower state, with a gap or unpaired spins, though true metals can get that warning too. None was searched for.", "For a field along at least one axis, the Hall coefficient's sign depends on the scattering.", "In r²SCAN its ρλ differs 2.6-fold between directions, so a polycrystal's Hall coefficient can lie far from this mean."]}, "run_times": ["r²SCAN relaxation of the crystal, with a search for lower electronic states, in our DFT code (15 atoms): 317 s on 32 vCPUs (Intel Xeon).", "r²SCAN Fermi sheets at 295 K, with their orbits in a magnetic field, in our DFT code (15 atoms): 196 s on 16 vCPUs (Intel Xeon).", "r²SCAN Fermi sheets at 0 K, with their orbits in a magnetic field, in our DFT code, 2 runs (15 atoms): 37 to 229 s each on 16 vCPUs (Intel Xeon).", "PBEsol Fermi sheets at 295 K, with their orbits in a magnetic field, in our DFT code (15 atoms): 131 s on 16 vCPUs (AMD EPYC).", "PBEsol Fermi sheets at 0 K, with their orbits in a magnetic field, in our DFT code (15 atoms): 70 s on 16 vCPUs (Intel Xeon).", "LAK Fermi sheets at 295 K, with their orbits in a magnetic field, in our DFT code (15 atoms): 285 s on 16 vCPUs (Intel Xeon).", "LAK Fermi sheets at 0 K, with their orbits in a magnetic field, in our DFT code (15 atoms): 105 s on 16 vCPUs (Intel Xeon).", "HSE06 Fermi sheets at 295 K, with their orbits in a magnetic field, in our DFT code (15 atoms): 360 s on 16 vCPUs (Intel Xeon).", "HSE06 Fermi sheets at 0 K, with their orbits in a magnetic field, in our DFT code (15 atoms): 121 s on 16 vCPUs (Intel Xeon).", "r²SCAN with spin–orbit coupling Fermi sheets at 295 K, with their orbits in a magnetic field, in our DFT code (15 atoms): 237 s on 16 vCPUs (AMD EPYC).", "r²SCAN with spin–orbit coupling Fermi sheets at 0 K, with their orbits in a magnetic field, in our DFT code (15 atoms): 232 s on 16 vCPUs (Intel Xeon)."]}